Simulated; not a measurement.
{"formula": "BaZn(CO3)F2", "space_group": "P6_3/m", "property": "point defect", "of": {"defect": "F on O's site"}, "method": {"name": "HSE06 supercell at one k-point, with the atoms held where r²SCAN left them after a search in PBEsol, and corrected for its size", "program": "VASP 6.6.1, with our DFT code for the band gap and the permittivities, and pydefect 0.10.1 for the correction", "known_error": "This sort of defect wasn't checked systematically, but donors' levels deeper than 0.1 eV were 0.3 eV from measured ones on average, and anion vacancies' 0.5 eV."}, "notes": ["Charges from +1 to −3 were calculated, in a supercell of 64 atoms whose images lie 9.7 Å apart. There, at one mean-value k-point, away from Γ, VASP relaxed 18 defect structures with PBEsol, and then, with r²SCAN, the best at each charge that the defect held. A relaxation stops, often at its first step in the second functional, once it is predicted to gain under 4 meV more in the first or 8 meV in the second, and that gain is counted. One that runs out of steps may have up to 50 meV left. The size correction (after Kumagai and Oba) uses a static permittivity of 7.8 to 11.6 by axis.", "The study in r²SCAN has these doubts. A charge more negative than −1 would be unusual for this defect, and isn't counted. Its last electrons may be trapped on the host's atoms beside it. Whether a charge more negative than −1 is stable isn't known, since that turns on an energy that this method can't give. The hybrid ran only on its structures, so a level beside a charge of −2 isn't settled here either.", "Only the nearest neighbours are listed, so longer bonds may be left out.", "The remaining notes are on the crystal's structure and ground state.", "The gap in r²SCAN is typically 20 to 30% too narrow, by our tests."], "caution": "Some of these results are doubtful; see the notes after them.", "structure": {"cell": {"a": 4.853, "c": 9.812}, "sites": [["Ba", "2b", 0, 0, 0], ["Zn", "2c", "1/3", "2/3", 0.25], ["C", "2d", "2/3", "1/3", 0.25], ["O", "6h", 0.3777, 0.1036, 0.25], ["F", "4f", "1/3", "2/3", 0.0456]], "relaxed_in": "r²SCAN", "starting_structure": "a measured one from the Crystallography Open Database"}, "values": {"host_band_gap_eV": 7.14, "stable_charges": [1, -1], "further_charges_may_be_stable": true, "transition_levels": [{"charges": "+1/-1", "above_valence_band_eV": 4.24, "below_conduction_band_eV": 2.91}]}, "ground_state": {"method": "r²SCAN", "program": "our DFT code", "energy_above_hull_meV_per_atom": 0, "magnetic_order": "none"}, "notes_on_the_results": {"notes": ["VASP then ran HSE06 on five of the defect's structures and on the perfect cell, with the atoms held. Those are the states that were stable in r²SCAN or might become so, and the hybrid hasn't tested any other charge. The valence-band top is the perfect cell's highest level, moved by r²SCAN's step from its k-point to the true top, and the gap of 7.1 eV is HSE06's by our DFT code.", "As the Fermi level rises through the gap, the defect's charge seems to go from +1 to −1, then −2. (+1/−1) lies 4.24 eV above the valence-band top and 2.91 eV below the conduction-band bottom. It takes more than one electron at once (negative U), and there the charge 0 lies 0.58 eV higher. (−1/−2) isn't settled, and came out 6.84 eV above the valence-band top and 0.30 eV below the conduction-band bottom.", "Counting from the valence-band top, the study from r²SCAN's energies, in the same gap, has (+1/−1) at 4.11 eV; (−1/−2) at 6.69 eV; (−2/−3) at 7.08 eV. Not all of that study's levels are settled.", "At a charge of +1, it has 1 C at 1.41 Å, where O had 1 C at 1.28 Å and 1 Zn at 2.02 Å (of which 1 Zn is now 2.35 Å away). At a charge of −1, it has 2 Zn at 2.03 to 2.36 Å, 3 O at 2.40 to 2.44 Å and 2 Ba at 2.65 Å, where O had 1 C at 1.28 Å, 1 Zn at 2.02 Å and 1 O at 2.22 Å (of which 1 C is now 2.78 Å away), and lies 0.6 Å off the site, and one C atom has moved 0.9 Å away from the defect's site. At a charge of −2, with one unpaired electron and 54% of the atoms' spin on one C, it has 2 Zn at 2.04 to 2.30 Å, 3 O at 2.38 to 2.46 Å and 2 Ba at 2.66 Å, where O had 1 C at 1.28 Å, 1 Zn at 2.02 Å and 1 O at 2.22 Å (of which 1 C is now 2.83 Å away), and lies 0.6 Å off the site, and one C atom has moved 1.0 Å away from the defect's site.", "At a charge of −1, HSE06 leaves a force of 0.8 eV/Å, net of any in the perfect cell, on an atom, so that state might gain up to some tenths of an eV by relaxing.", "HSE06 often makes so wide a gap too narrow, by a few tenths of an eV or, in the widest, by over 2 eV, so levels may lie further from one edge or both than is given, and one just inside the true gap may be missed."]}, "run_times": {"this_property": ["Our DFT code, r²SCAN single point (16 atoms, 75 k-points): 8 s on 4 vCPUs (AMD EPYC).", "Our DFT code, HSE06 single point with band energies (16 atoms, 32 k-points, bands at 1 k-point): 26 s on 16 vCPUs (AMD EPYC).", "Our DFT code, r²SCAN single point with band energies (16 atoms, 108 k-points, bands at 4 k-points): 12 s on 4 vCPUs (AMD EPYC).", "Our DFT code, r²SCAN DFPT Γ-point phonons, permittivity and Born charges with their ground state (16 atoms, 75 k-points, further k-points of its own for the field's response): 21 s on 16 vCPUs (AMD EPYC).", "pydefect, finite-size charge corrections, 24 runs: 2 to 3 s each on 4 vCPUs (AMD EPYC), summing to 59 s.", "Its runs, timed or not, include those on the perfect crystal, and the semilocal search for the defect's structures."]}}